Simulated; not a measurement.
{"formula": "LaGa2AlS6", "space_group": "C2/c", "property": "band gap", "method": {"name": "HSE06, without phonons or spin–orbit coupling, but for the values that name the coupling", "program": "dft", "known_error": "In our tests on 150 semiconductors to which it gave 1 to 4 eV, HSE06 missed the measured gap by 0.3 eV on average, and was up to about 1 eV too narrow in ionic ones."}, "notes": ["HSE06's band edges were sought on its k-mesh, at points where the ground state's bands lie at or near their edges, and where its own levels pointed to a narrower gap. So a place that symmetry doesn't fix is usually taken from those bands, and is only rough.", "Coordinates of k are in the reciprocal axes of the conventional cell."], "values": {"band_gap_eV": 3.23, "gap_type": "indirect", "valence_top_at": "Γ", "conduction_bottom_at": "near k = (0.46, 0, −0.26)", "least_direct_gap_eV": 3.35, "least_direct_gap_at": "near k = (0.33, 0, −0.2)", "band_gap_with_spin_orbit_eV": 3.23}, "structure": {"cell": {"a": 12.976, "b": 10.969, "c": 7.282, "beta": 114.81}, "sites": [["La", "4e", 0, 0.1698, 0.25], ["Ga", "8f", 0.1912, 0.4409, 0.1844], ["Al", "4e", 0, 0.814, 0.25], ["S", "8f", 0.1116, 0.0611, 0.6597], ["S", "8f", 0.1291, 0.2556, 0.0415], ["S", "8f", 0.1447, 0.4073, 0.4532]], "relaxed_in": "r²SCAN", "starting_structure": "a calculated one from the Alexandria database"}, "ground_state": {"method": "r²SCAN", "program": "dft", "energy_above_hull_meV_per_atom": 93, "band_gap_eV": 2.57, "magnetic_order": "none"}, "notes_on_the_results": {"notes": ["At their nearest, the two edges' k-points lie 0.27 Å⁻¹ apart.", "Spin–orbit coupling doesn't change the gap in r²SCAN on this structure, and so is taken not to change HSE06's."]}, "run_times": {"this_property": ["HSE06 single point with band energies (20 atoms, 30 k-points, bands at 6 k-points): 24 s on 32 vCPUs (AMD EPYC).", "r²SCAN+SOC single point with band energies (20 atoms, 24 k-points, with a search for the band edges over many further k-points): 22 s on 16 vCPUs (AMD EPYC).", "Together these used 19 vCPU-minutes.", "Of these, the runs added for a study of the band edges with spin–orbit coupling (methods run: r²SCAN+SOC) used 5.9 vCPU-minutes.", "A calculation may also rest on runs that weren't added for it."]}}